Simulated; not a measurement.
{"subject": "InSb with Ge on 6.25% of the In sites (9.0×10²⁰ cm⁻³)", "series": ["Dopants on 6.25% of the In sites of InSb (9.0×10²⁰ cm⁻³)", "Ge on In in InSb"], "host": {"name": "InSb", "space_group": "F-43m", "conventional_vectors_ang": {"a": [6.521, 0.0, 0.0], "b": [0.0, 6.521, 0.0], "c": [0.0, 0.0, 6.521]}, "about": "Its lattice was relaxed beforehand in our DFT code, with r²SCAN+rVV10.", "conduction_edge_at": "Γ", "valence_edge_at": "Γ"}, "cell": {"about": "One neutral dopant in a periodic cell with the undoped lattice, so the dopants form an ordered array, all of them substitutional, with no pairs, clusters or compensating defects. It doesn't show whether so much can be dissolved, or how much of it would be active in a real sample. In particular, one neutral dopant can't form a negative DX centre by taking another's electron.", "formula": "In15Sb16Ge", "nearest_dopants_apart_ang": 11.3, "vectors_ang": [[-6.521, 6.521, 6.521], [6.521, -6.521, 6.521], [6.521, 6.521, -6.521]]}, "structure": {"method": "r²SCAN in VASP 6.6.1 (our patched build), on a k-mesh of 3×3×3, through Γ, with our own optimiser. PBEsol first relaxed 6 starts with no symmetry in a cell of 64 atoms: the dopant on its site, with its neighbours moved out or in, with a bond broken in either of two ways, and shaken. r²SCAN then relaxed the lowest few there, each with the symmetry that it nearly had, and the best once more with no symmetry and a bond stretched. The lowest, and up to three others that might be lower at this concentration, were then relaxed in this cell. A form with less symmetry is taken only if it's lower by about 0.03 eV. In r²SCAN, a dopant whose valence differs from the replaced atom's began with a moment, and unless one is given lost it, or was lower without it. A hybrid's own relaxation, which wasn't run, might trap a carrier that this leaves free.", "site": "In site, beside 4 Sb", "point_group": "-43m", "keeps_the_site's_symmetry": true, "dopant's_move_ang": 0.0, "bonds_ang": ["Sb 2.737", "Sb 2.737", "Sb 2.737", "Sb 2.737"], "the_replaced_atom's_bonds_ang": ["Sb 2.824", "Sb 2.824", "Sb 2.824", "Sb 2.824"], "atoms_near_the_dopant_ang": ["Ge 0.000 0.000 0.000", "Sb 1.580 -1.580 -1.580", "Sb -1.580 1.580 -1.580", "Sb -1.580 -1.580 1.580", "Sb 1.580 1.580 1.580"]}, "lattice_strain": {"method": "r²SCAN in VASP 6.6.1 (our patched build): the doped cell's stress, less the undoped cell's and corrected for the plane waves' cutoff and the forces left on its atoms, over the host's stiffness. This is the strain that would free the cell, to first order, averaged over the dopant's orientations. It includes the free carriers' own effect. The bands below are at the undoped lattice, and the gap's further change is the undoped host's under this strain, in r²SCAN.", "known_error": "Against measured lattices, for 17 dopants in Si, Ge, diamond, GaAs, GaSb and two oxides, the median error in the strain over the dopants' density was 0.25 Å³, or 9%, with every sign right, which passed our check. In those oxides, Nb's in SrTiO₃ was 1% too large, and Sn's in In₂O₃ 37% too small. It has no layered host. ", "mean_linear_strain_percent": -0.103, "linear_strain_over_the_dopants'_density_ang3": -1.14, "gap's_further_change_eV": 0.019}, "bands": {"method": "Each method is a self-consistent run in VASP 6.6.1 (our patched build) on the structure above, with a Gaussian smearing of 0.08 eV and no spin–orbit coupling. Our own script unfolds its orbitals by projecting them on the host's Bloch states. A doped cell's band edge is where most of the weight of the host's edge state has gone, so the dopant's own states may lie in the gap beyond it. Where the dopant splits degenerate states, an edge or valley is the mean of those that fold onto one k-point of the cell. Changes are from the same cell with no dopant, and an edge's own shift is against the mean potential at the cores of the host's atoms beyond the dopant's neighbours. A share on an atom is that of the weight within all the atoms' spheres. Carriers count as free where over half of their orbital (or 35%, if that gives a whole number of them) lies on the host's few states nearest the edge, or nearly all on its nearest dozen, and the edge itself holds some. Two filled orbitals that share one such state evenly count as one. The plane waves reach 430 eV, with the PAW files Ge_d_GW, In_d_GW and Sb_GW. The undoped host's Fermi surface for that many carriers comes from fine k-meshes of its primitive cell, in the same method, at 0 K, and gives the rigid bands' values. The unfolded band's shift and slope at 2 pairs of k-points then give the values with the dopant, and those with the same carriers in a uniform background in its place. Those points lie away from the array's Bragg planes, on HSE06's surface for the nearest of 0.5, 1, 2 or 3 carriers in the cell. An ordered array also slows an orbital just by mixing in the host's states that it folds nearby, as a random alloy wouldn't. So the slope is divided by that which the same mixture of up to 14 of the nearest would have in the rigid bands. The Fermi level and the edges keep the array's repulsion between those states, except among nearly level ones, whose mean is taken. The optical mass is ne²/ε₀ωp², with ωp unscreened, so a measured plasma edge lies lower by about √ε∞. It has no enhancement by phonons. None of these functionals has the carriers' dynamical screening, which narrows a real doped crystal's gap, and only the hybrid has part of their exchange. The absorption edge is the lowest vertical transition that the carriers don't block, whether or not it's allowed, with no excitons or band tails. The band that holds no carriers is taken to shift as its edge does. The array folds host states near the conduction edge onto each other, and the dopant's self-consistent potential mixes them. The scattering potential is the root-mean-square matrix element between those that first become nearly level, about 0.72 eV from the edge and 0.96 Å⁻¹ apart, times the cell's volume. Where a second band is nearly level at the same wavevector, the mean includes the element with it too, which may be zero by symmetry. In the Born approximation the rate of scattering between them goes as its square. It isn't a mobility, and says nothing of scattering between other states. It's left out where the dopant mixes them strongly with further levels.", "known_error": "The masses missed our check against measured plasma energies: for 10 pairs of host and dopant, HSE06's median error was 32%, and the meta-GGAs' 19 to 34%. In HSE06, Mo in In₂O₃ got no mass, and counts as a miss. P in Ge was within 1%, Sn in In₂O₃ about 10% too light, C in GaAs 45% too heavy, and Nb in SrTiO₃ 65% too light. Two labs' masses for Al in ZnO themselves differ by a factor of 1.8. The rise of the absorption edge, or of the Fermi level over the valence edge, missed our check: for 10 donors in oxides and GaN, HSE06's was always above the measured one, by a median of 0.24 eV, or 82%, and the meta-GGAs' by 0.23 to 0.29 eV. It had the right order in 39 of the 41 pairs of one lab's samples that differ by over 0.05 eV. The gap's narrowing by carriers missed our check: for Si in β-Ga₂O₃ and Zn in GaAs, HSE06 gave only about 12% of that inferred from measurements, and the meta-GGAs about 5%. Which of a dopant's carriers are bound, and its own levels, weren't checked against measurements, and one dopant in a cell can't be a mixture of charge states. Mo on 6.25% of In₂O₃'s In sites has no free electrons here in HSE06, though measured Mo-doped films have 2 to 5×10²⁰ cm⁻³. In our tests on F in ZnO and Al in Si, a cutoff of 620 eV with finer grids moved the meta-GGAs' change of gap, Fermi level and mass by at most 1%. For Al in 54 atoms of Si, a finer k-mesh moved HSE06's by 3%, 1% and under 1%. The array's shape matters. For 147 dopants in two shapes of cell, scaled to one concentration, r²SCAN's change of gap differed by a median of 0.012 eV (28% of it), and for one in ten by over 0.04 eV, or more than its own size. Between two shapes of cell, for 120 donors and acceptors in r²SCAN, the dopant's effect on the Fermi level differed by a median of 0.006 eV (2% of its depth), and for one in ten by over 0.04 eV (9%). Its effect on the mass differed by under 4% of the mass for nine in ten.", "HSE06, a screened hybrid": {"k_mesh": "2×2×2, shifted off Γ", "spin": "It was started with a moment, and the array's moments are all parallel. An edge's level is the two spins' mean.", "outcome": "The dopant mixes so strongly with the host's conduction band that its electrons are neither clearly free nor clearly bound, so they are given no number, Fermi level or mass.", "moment_bohr_magnetons": {"in_the_dopant's_sphere": 0.06, "in_its_neighbours'": 0.19}, "undoped_gap_eV": 0.32, "conduction_edge": {"note": "It isn't well defined, since the dopant spreads its weight over levels that lie well apart.", "split_in_the_majority_spin_between": [{"shift_eV": -0.391, "weight_percent": 83}, {"shift_eV": 0.994, "weight_percent": 14}]}, "valence_edge": {"shift_eV": -0.052, "weight_kept_percent": 98, "on_the_dopant_percent": 0.8, "minority_spin_over_majority_eV": 0.017}}, "r²SCAN, a meta-GGA": {"k_mesh": "6×6×6, shifted off Γ", "spin": "It was started with a moment, and lost it.", "outcome": "Each dopant gives 1 free electron to the host's conduction band, or 9.0×10²⁰ cm⁻³.", "gap_change_eV": -0.263, "conduction_edge": {"shift_eV": -0.323, "weight_kept_percent": 86, "on_the_dopant_percent": 5.8, "split_between": [{"shift_eV": -0.323, "weight_percent": 86}, {"shift_eV": 1.007, "weight_percent": 11}]}, "valence_edge": {"shift_eV": -0.06, "weight_kept_percent": 98, "on_the_dopant_percent": 0.7}, "free_electrons": {"undoped_in_a_uniform_background": {"gap_change_eV": -0.004, "fermi_level_above_the_conduction_edge_eV": 1.076, "absorption_edge's_rise_eV": 1.136, "optical_mass_in_electron_masses": 0.203, "unscreened_plasma_energy_eV": 2.48}, "undoped_with_rigid_bands": {"fermi_level_above_the_conduction_edge_eV": 1.082, "absorption_edge's_rise_eV": 1.148, "optical_mass_in_electron_masses": 0.204, "unscreened_plasma_energy_eV": 2.47, "states_at_the_fermi_level_per_eV_cm3": 4.1e+21}, "rigid_bands'_change_with_spin_orbit_coupling": {"fermi_level's_depth_eV": -0.127, "optical_mass_percent": 1}}, "scattering_potential_for_electrons_eV_ang3": 140.0, "notes": ["We couldn't follow the unfolded band at the sampled k-points, where the dopant mixes strongly with it or another band crosses it, so it's given no Fermi level or mass.", "It may also have a state with a moment, as another method does. Their energies weren't compared.", "The conduction edge has fallen below the valence edge, so the gap is inverted."]}, "TASK, a meta-GGA made for band gaps": {"k_mesh": "6×6×6, shifted off Γ", "spin": "It was started with a moment, and lost it.", "outcome": "Each dopant gives 1 free electron to the host's conduction band, or 9.0×10²⁰ cm⁻³.", "gap_change_eV": -0.313, "conduction_edge": {"shift_eV": -0.375, "weight_kept_percent": 85, "on_the_dopant_percent": 7.4, "split_between": [{"shift_eV": -0.382, "weight_percent": 85}, {"shift_eV": 1.083, "weight_percent": 13}]}, "valence_edge": {"shift_eV": -0.062, "weight_kept_percent": 98, "on_the_dopant_percent": 0.7}, "free_electrons": {"undoped_in_a_uniform_background": {"gap_change_eV": -0.019, "fermi_level_above_the_conduction_edge_eV": 1.116, "absorption_edge's_rise_eV": 1.186, "optical_mass_in_electron_masses": 0.212, "unscreened_plasma_energy_eV": 2.42}, "undoped_with_rigid_bands": {"fermi_level_above_the_conduction_edge_eV": 1.122, "absorption_edge's_rise_eV": 1.212, "optical_mass_in_electron_masses": 0.214, "unscreened_plasma_energy_eV": 2.41, "states_at_the_fermi_level_per_eV_cm3": 4.5e+21}}, "scattering_potential_for_electrons_eV_ang3": 150.0, "notes": ["We couldn't follow the unfolded band at the sampled k-points, where the dopant mixes strongly with it or another band crosses it, so it's given no Fermi level or mass.", "It may also have a state with a moment, as another method does. Their energies weren't compared."]}, "LAK, a meta-GGA made for gaps and bonding": {"k_mesh": "6×6×6, shifted off Γ", "spin": "It was started with a moment, and the array's moments are all parallel. An edge's level is the two spins' mean.", "outcome": "The dopant mixes so strongly with the host's conduction band that its electrons are neither clearly free nor clearly bound, so they are given no number, Fermi level or mass.", "conduction_edge": {"note": "It isn't well defined, since the dopant spreads its weight over levels that lie well apart.", "split_in_the_majority_spin_between": [{"shift_eV": -0.359, "weight_percent": 83}, {"shift_eV": 0.883, "weight_percent": 14}]}, "valence_edge": {"shift_eV": -0.059, "weight_kept_percent": 98, "on_the_dopant_percent": 0.7, "minority_spin_over_majority_eV": 0.006}}}, "run_times": ["PBEsol relaxation of a doped cell in VASP, 6 runs (64 atoms): 110 to 296 s each on 16 vCPUs (AMD EPYC, Intel Xeon).", "r²SCAN relaxation of a doped cell in VASP, 2 runs (64 atoms): 811 to 6,205 s each on 32 vCPUs (Intel Xeon).", "r²SCAN relaxation of a doped cell in VASP, 2 runs (32 atoms): 387 to 429 s each on 16 vCPUs (AMD EPYC, Intel Xeon).", "r²SCAN bands of the doped cell in VASP, 2 runs (32 atoms): 452 to 1,581 s each on 32 vCPUs (AMD EPYC, Intel Xeon).", "r²SCAN stress of the doped cell in VASP (32 atoms): 1,290 s on 32 vCPUs (AMD EPYC).", "r²SCAN stress of the undoped cell in VASP (32 atoms): 1,314 s on 16 vCPUs (AMD EPYC).", "r²SCAN bands of the undoped cell in VASP (32 atoms): 871 s on 32 vCPUs (Intel Xeon).", "r²SCAN bands of the undoped cell with carriers in a uniform background in VASP (32 atoms): 621 s on 32 vCPUs (AMD EPYC).", "TASK bands of the doped cell in VASP (32 atoms): 1,427 s on 32 vCPUs (AMD EPYC).", "TASK bands of the undoped cell in VASP (32 atoms): 584 s on 32 vCPUs (AMD EPYC).", "TASK bands of the undoped cell with carriers in a uniform background in VASP (32 atoms): 591 s on 32 vCPUs (Intel Xeon).", "LAK bands of the doped cell in VASP (32 atoms): 1,503 s on 32 vCPUs (AMD EPYC).", "LAK bands of the undoped cell in VASP (32 atoms): 649 s on 32 vCPUs (AMD EPYC).", "LAK bands of the undoped cell with carriers in a uniform background in VASP (32 atoms): 612 s on 32 vCPUs (AMD EPYC).", "HSE06 bands of the doped cell in VASP (32 atoms): 4,269 s on 32 vCPUs (AMD EPYC).", "HSE06 bands of the undoped cell in VASP (32 atoms): 1,793 s on 32 vCPUs (AMD EPYC).", "HSE06 bands of the undoped cell with carriers in a uniform background in VASP (32 atoms): 1,989 s on 32 vCPUs (AMD EPYC)."]}